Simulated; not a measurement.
{"formula": "Mo2Mn3Ni", "space_group": "P6_3/mmc", "property": "magnetocrystalline anisotropy and orbital moments", "method": {"name": "r²SCAN with spin–orbit coupling, in the projected form, by second variation, summed by tetrahedra, without the spins' canting", "program": "dft", "known_error": "On 20 ferromagnetic metals in our tests, given their measured structures and orders, it had the measured easy direction for 16 and the anisotropy constant within a factor of two for 10, but another order can reverse its sign. r²SCAN has no unique form for spins that can tilt. On 60 random magnets with small cells, in the DFT code but with smearing, older PAW data and coarser k-meshes, the spin–orbit part in its multicollinear form, which we trust less, differed from the projected form's by a median of 21%, and had the other sign for 6."}, "notes": ["The anisotropy is for 0 K, and includes the dipolar energy. We haven't tested the orbital moments against measurements.", "The remaining notes are on the crystal's structure and ground state.", "A non-collinear magnetic order, of which none was calculated, may be lower.", "r²SCAN can give a metal moments that are too large, or that the real one lacks, and can choose the wrong order."], "caution": "The crystal's structure or ground state is in some doubt; see the notes after the results.", "structure": {"cell": {"a": 4.852, "c": 7.817}, "sites": [["Mo", "4f", "1/3", "2/3", 0.0653], ["Mn", "6h", 0.8297, 0.6594, 0.25], ["Ni", "2a", 0, 0, 0]], "relaxed_in": "r²SCAN", "starting_structure": "a calculated one from the Alexandria database"}, "values": {"anisotropy_constant_MJ_per_m3": 0.53, "anisotropy_energy_meV_per_magnetic_atom": 0.088, "easy_axis": "c", "hard_axis": "[−0.18 1 0]", "direction_is_clear_of_the_k_point_error": true, "orbital_moments_μB": {"spins along c": {"Mo": 0.0, "Mn": 0.008}, "spins along [1 0.63 0]": {"Mo": -0.002, "Mn": 0.014}}}, "ground_state": {"method": "r²SCAN", "program": "dft", "energy_above_hull_meV_per_atom": 153, "magnetic_order": "antiferromagnetic"}, "notes_on_the_results": {"notes": ["In the calculated order, spins are opposed in 2/3 of the Mn–Mn pairs at 2.37 Å and in 2/3 at 2.48 Å. The real crystal's pattern can be another.", "Spin–orbit coupling is added to the collinear state by second variation. In r²SCAN the spin moments within atomic spheres are Mo ±0.06; Mn ±3.00 and ±2.93 μB.", "The easiest direction is c. Spins along [1 0.63 0] cost 0.088 meV per magnetic atom more, and along [−0.18 1 0], the hardest, 0.239. The barrier between the first two is K = 0.53 MJ/m³, to within about 0.04 from the k-points and how they are summed. The order has less symmetry than the crystal, and this is for the domain whose spins are reversed by the shortest step along [110] and kept by that along a.", "In meV per magnetic atom, the energy along [1 0.63 0] less that along c is made of +0.026 from spin–orbit coupling in second variation with smearing, +0.013 from removing the smearing and +0.049 from the dipolar fields between the atoms (without a sample's shape). Half the change in each element's spin–orbit energy is Mo +0.023, Mn +0.033, Ni −0.039. That splits what two elements cause together equally between them, and would add up to the first part if second order were exact.", "Orbital moments are means over a site's atoms, projected on orthogonalised (Löwdin) atomic orbitals, in second variation, and positive where parallel to the atom's spin.", "The dipolar part is summed over the spin density of the run without spin–orbit coupling. It leaves out each atom's field on itself, taking an atom to be all the points that lie nearest to it. With touching spheres as the atoms, it would be +0.051 meV per magnetic atom, in place of +0.049.", "In its projected form, r²SCAN sees the spin density only along the direction that is being tested, so a tilt of the spins away from that direction has no exchange field. Symmetry lets the spins cant when they lie along some of these directions. The projected form leaves out the energy of that canting, which can exceed the whole anisotropy, and reverse its sign.", "The finest k-mesh has 1,024 points. The directions' energies are summed on it by tetrahedra, which have no smearing but converge more slowly with the k-mesh. The density, the spin and orbital moments and the elements' shares have a Gaussian smearing of 0.1 eV. The PAW data and the cutoff, of 528 eV, are the defaults of the DFT code.", "The remaining notes are on the crystal's structure and ground state.", "In its magnetic order, a distortion strains the crystal by up to 0.8% and shifts atoms by up to 0.09 Å, which is averaged out in the structure that is given."]}, "run_times": {"this_property": ["r²SCAN single point (24 atoms, 128 k-points, spin-polarised): 1.8 min on 16 vCPUs (Intel Xeon).", "NumPy and SciPy, dipolar sum over the spin density: 16 s on 16 vCPUs (Intel Xeon).", "r²SCAN single point with force-theorem magnetic anisotropy, continued from the converged state (24 atoms, 128 k-points, 1,024-point k-mesh for the non-self-consistent bands, spin-polarised): 22 min on 16 vCPUs (Intel Xeon).", "Together these used 6.5 vCPU-hours."]}}